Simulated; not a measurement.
{"material": "amorphous Sn₅₃Zn₂₂Si₁₅In₁₀ oxide", "family": "amorphous oxide semiconductors", "design": {"base": "Sn", "second": "In", "second_percent": 10, "third": "Zn", "third_percent": 22, "fourth": "Si", "fourth_percent": 15}, "nominal_atomic_percent": {"In": 3.66, "O": 63.37, "Si": 5.49, "Sn": 19.41, "Zn": 8.06}, "method": "One cell of this glass, which learned potentials quenched from the melt and DFT then relaxed. One cell's values scatter about the glass's. Springs kept the hot anions from pairing. So fast a quench leaves more disorder than a real glass has, and the composition may really crystallise or unmix. VASP then calculated the cells in r²SCAN+rVV10 at one k-point, without spin. A cell counts as relaxed if no force is over 0.15 eV/Å. A learned potential proposes how the ions follow a strain or a field, and directions in which it slides are pinned. That can leave one cell's modulus a fifth too high. The moduli are Voigt's averages, an upper bound. Neighbours are counted within 1.32 times the cation's usual distance to its three nearest anions, and their means are over the cations. The mean bond length averages each kind of bond's median. The formation energy is from the elements' crystals and molecules, whose runs had their own cutoff and k-meshes, with no correction. The electrons' responses are plain r²SCAN's. ε∞ is from our DFT code, by perturbation theory on a 3×3×3 mesh, with the cells as VASP had relaxed them. The ions' part of κ is VASP's, with Born charges from a finite field at one k-point. The spectrum is VASP's, of independent electrons on a 3×3×3 mesh, with the empty bands raised by HSE06's shift. Tauc's line is fitted where α is 30,000 to 200,000 per cm, and no gap is given where it ends well below the cells' lowest transitions. The index is at 633 nm, from our DFT code's ε∞, with that spectrum's dispersion.", "check_against_measurements": {"summary": "Against measurements on dense films and bulk glasses of oxides and oxynitrides, this method's mean error, and its root-mean-square error in a change, were: density 1% low and 5% (45 cases); Young's modulus 18% low and 21% (29 cases); index 1% high and 3% (34 cases); dielectric constant κ 3% low and 37% (76 cases); Tauc gap 13% low and 23% (31 cases, and 1 with no value). Over amorphous materials of all sorts, they were 1% high and 2% for 50 bond lengths, and 1% high and 13% for 53 coordination numbers. No formation energy or thermal conductivity was compared. Those cases had ε∞ from VASP's finite field at one k-point, so the index and κ with our DFT code's ε∞ haven't been compared with measurements.", "properties": {"density": {"bar": "met", "least_change_taken_as_resolved": "12%"}, "Young's modulus": {"bar": "missed, with an error in a change of 21% (23% among films), against a bar of 11% and 64% for predicting no change", "least_change_taken_as_resolved": "26%"}, "refractive index": {"bar": "missed, with an error in a change of 4.1% among films, against a bar of 3.5% and 19% for predicting no change", "least_change_taken_as_resolved": "7%"}, "dielectric constant κ": {"bar": "missed, with an error in a change of 37% (45% among films), against a bar of 15% and 90% for predicting no change", "least_change_taken_as_resolved": "57%"}, "mean bond length": {"bar": "missed, with an error in a change of 2.7% among films, against a bar of 2% and 22% for predicting no change", "least_change_taken_as_resolved": "4%"}, "mean coordination number": {"bar": "missed, with an error in a change of 13% (15% among films), against a bar of 10% and 69% for predicting no change", "least_change_taken_as_resolved": "17%"}}}, "atoms_in_the_cell": {"In": 4, "O": 62, "Si": 5, "Sn": 19, "Zn": 8}, "density_g_per_cm3": 5.795, "youngs_modulus_gpa": 80.744, "mean_coordination": 5.278, "mean_bond_length_angstrom": 2.025, "formation_energy_ev_per_atom": -1.884, "static_dielectric_constant": 13.502, "refractive_index": 2.014, "bulk_modulus_gpa": 71.233, "shear_modulus_gpa": 30.793, "electronic_dielectric_constant": 3.89, "hse06_gap_between_levels_at_gamma_ev": 2.66, "failures": [], "structure_from_the_learned_potential": {"cubic_cell_side_angstrom": 10.806, "positions_angstrom": {"In": [[1.74, 2.114, 8.951], [2.612, 0.562, 5.549], [10.333, 5.901, 6.558], [7.979, 3.925, 1.268]], "O": [[5.626, 3.17, 7.975], [3.696, 2.392, 3.029], [3.692, 1.37, 9.379], [0.121, 2.773, 7.63], [0.376, 3.064, 10.46], [8.075, 9.203, 2.156], [8.854, 1.802, 4.193], [1.149, 10.027, 8.538], [5.042, 9.94, 1.495], [3.992, 4.091, 0.9], [0.096, 7.83, 2.526], [1.438, 5.166, 7.145], [8.733, 4.663, 10.071], [3.018, 3.929, 9.083], [8.849, 8.644, 8.459], [5.93, 7.504, 3.378], [6.618, 9.665, 5.007], [7.297, 3.689, 3.414], [9.556, 0.99, 9.027], [3.013, 7.494, 2.727], [5.06, 1.545, 0.751], [9.412, 9.419, 4.641], [6.999, 5.642, 1.726], [3.199, 9.607, 10.274], [7.714, 10.659, 7.26], [0.86, 8.869, 0.221], [2.135, 4.586, 2.815], [6.132, 5.486, 5.674], [4.781, 0.252, 6.883], [5.605, 7.919, 7.127], [1.146, 1.892, 4.637], [1.06, 6.439, 4.563], [6.399, 2.237, 5.437], [8.438, 1.984, 0.872], [10.46, 4.303, 5.187], [6.436, 0.908, 9.346], [8.387, 6.626, 4.298], [0.02, 8.011, 6.463], [4.582, 5.689, 7.758], [4.051, 10.628, 4.196], [4.615, 4.985, 3.21], [8.485, 5.66, 7.539], [2.623, 2.206, 6.924], [3.091, 4.323, 5.349], [4.494, 7.068, 0.18], [1.649, 5.819, 0.139], [6.042, 9.181, 9.657], [2.887, 9.379, 6.183], [6.735, 6.333, 9.311], [1.128, 10.143, 4.379], [1.25, 0.662, 10.613], [6.679, 1.152, 3.054], [8.985, 10.279, 0.056], [4.033, 7.117, 5.417], [2.925, 7.497, 8.627], [9.394, 7.087, 0.289], [10.75, 6.098, 8.984], [8.215, 2.628, 7.542], [10.05, 0.666, 6.409], [6.313, 3.921, 10.365], [10.196, 0.268, 2.153], [9.966, 4.568, 1.832]], "Si": [[3.583, 3.888, 2.464], [5.123, 6.465, 6.436], [7.316, 2.228, 4.141], [9.648, 1.753, 7.58], [1.634, 9.946, 10.057]], "Sn": [[4.833, 9.398, 5.748], [10.614, 5.013, 0.022], [7.665, 8.439, 3.928], [10.396, 0.623, 4.255], [7.316, 4.285, 8.562], [10.193, 1.337, 0.219], [4.597, 2.967, 10.123], [0.402, 8.317, 4.436], [9.833, 8.83, 1.198], [4.844, 10.707, 10.351], [1.312, 3.452, 5.934], [7.857, 10.249, 9.199], [6.378, 1.359, 7.221], [6.641, 5.604, 3.717], [3.003, 6.008, 4.112], [2.08, 5.746, 8.935], [5.01, 7.486, 9.111], [4.767, 0.774, 2.628], [8.736, 6.825, 9.237]], "Zn": [[4.042, 3.817, 6.991], [0.09, 4.954, 3.413], [8.069, 0.353, 1.946], [1.819, 7.42, 1.268], [1.737, 8.592, 7.454], [5.485, 5.534, 0.625], [4.712, 8.091, 1.955], [9.353, 9.566, 6.698]]}}, "structure_relaxed_by_dft": {"cubic_cell_side_angstrom": 10.779, "positions_angstrom": {"In": [[1.727, 1.985, 8.879], [2.591, 0.577, 5.462], [10.283, 5.935, 6.463], [7.933, 3.908, 1.246]], "O": [[5.602, 3.144, 7.953], [3.665, 2.371, 3.025], [3.693, 1.33, 9.35], [0.127, 2.769, 7.603], [0.388, 3.04, 10.409], [8.067, 9.136, 2.154], [8.799, 1.821, 4.357], [1.317, 10.194, 8.544], [5.151, 9.926, 1.507], [3.937, 4.069, 0.887], [0.125, 7.831, 2.503], [1.405, 5.194, 7.092], [8.711, 4.606, 10.016], [2.973, 3.877, 9.026], [8.855, 8.614, 8.448], [5.922, 7.483, 3.407], [6.609, 9.623, 5.041], [7.258, 3.671, 3.418], [9.564, 0.981, 9.015], [3.01, 7.508, 2.723], [5.044, 1.563, 0.75], [9.411, 9.403, 4.611], [6.979, 5.633, 1.738], [3.213, 9.586, 10.399], [7.743, 10.652, 7.235], [0.828, 8.81, 0.14], [2.1, 4.58, 2.807], [6.071, 5.433, 5.679], [4.77, 0.175, 6.922], [5.571, 7.888, 7.121], [1.122, 1.937, 4.59], [1.045, 6.449, 4.544], [6.284, 2.217, 5.422], [8.372, 1.972, 0.829], [10.419, 4.304, 5.152], [6.448, 0.906, 9.329], [8.371, 6.594, 4.349], [0.051, 8.044, 6.451], [4.517, 5.671, 7.768], [4.072, 10.607, 4.176], [4.588, 4.975, 3.183], [8.466, 5.628, 7.486], [2.626, 2.178, 6.864], [3.075, 4.332, 5.328], [4.472, 7.052, 0.203], [1.662, 5.792, 0.119], [6.041, 9.156, 9.622], [2.823, 9.349, 6.095], [6.72, 6.313, 9.258], [1.142, 10.175, 4.26], [1.259, 0.663, 10.719], [6.688, 1.139, 3.063], [8.97, 10.24, 0.071], [4.015, 7.109, 5.406], [2.9, 7.518, 8.633], [9.334, 7.014, 0.287], [10.727, 6.09, 8.964], [8.191, 2.6, 7.511], [10.099, 0.635, 6.407], [6.264, 3.925, 10.333], [10.129, 0.364, 2.179], [9.934, 4.52, 1.803]], "Si": [[3.544, 3.871, 2.455], [5.08, 6.435, 6.441], [7.271, 2.224, 4.169], [9.632, 1.733, 7.555], [1.667, 9.96, 10.103]], "Sn": [[4.796, 9.343, 5.722], [10.6, 4.974, 10.776], [7.663, 8.417, 3.944], [10.353, 0.667, 4.235], [7.293, 4.261, 8.527], [10.166, 1.358, 0.254], [4.55, 2.964, 10.08], [0.46, 8.349, 4.41], [9.792, 8.744, 1.162], [4.867, 10.682, 10.339], [1.297, 3.462, 5.924], [7.868, 10.225, 9.172], [6.348, 1.327, 7.202], [6.622, 5.579, 3.73], [2.983, 6.008, 4.091], [2.085, 5.725, 8.88], [4.999, 7.466, 9.108], [4.781, 0.786, 2.614], [8.724, 6.779, 9.186]], "Zn": [[4.035, 3.772, 6.942], [0.082, 4.931, 3.379], [8.022, 0.322, 1.909], [1.852, 7.404, 1.222], [1.734, 8.649, 7.477], [5.435, 5.503, 0.667], [4.728, 8.093, 1.961], [9.347, 9.532, 6.669]]}}, "run_times": ["r²SCAN response to a field in our DFT code, 4 runs (98 to 101 atoms): 26 to 32 s each on one H100."]}